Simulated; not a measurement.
{"property": "capture of carriers at a defect's level", "host": "Hf₀.₅Zr₀.₅O₂ in hafnia's polar orthorhombic form, with Hf and Zr in alternate (001) planes", "formula": "HfZrO4", "space_group": "Pc", "defect": "Ga on a site of Hf next to Ti on a site of Hf", "symbol": "Ga_Hf–Ti_Hf", "level": "(-2/-3)", "series": ["Capture at the levels of Ga_Hf–Ti_Hf in Hf₀.₅Zr₀.₅O₂ in hafnia's polar orthorhombic form, with Hf and Zr in alternate (001) planes", "Capture at the (-2/-3) level of Ga_Hf in Hf₀.₅Zr₀.₅O₂ in hafnia's polar orthorhombic form, with Hf and Zr in alternate (001) planes, alone and with a neighbouring defect", "Capture at the (-2/-3) level of Ti_Hf in Hf₀.₅Zr₀.₅O₂ in hafnia's polar orthorhombic form, with Hf and Zr in alternate (001) planes, alone and with a neighbouring defect"], "method": "Every value is calculated by DFT, and not measured, in our plane-wave PAW DFT code. Each is under its method's name: the screened hybrid HSE06; DD-r²SCAN, which is r²SCAN with a share of 1/ε∞ = 0.205 of unscreened exact exchange; the middle-range hybrid HISS; or plain r²SCAN, whose gap is too narrow. The cell has 144 sites, on r²SCAN's lattice, with one mean-value k-point and smooth cutoffs centred on 510 eV (HSE06 and HISS) and 540 eV (DD-r²SCAN and r²SCAN). Each charge's start came from a search of many sites, shapes and spins in r²SCAN and HSE06, on an earlier build. HSE06 relaxed those starts. To find two states that a downhill path joins, one charge's structure is then given the other charge and relaxed. Each method relaxed both states at those spins, and followed each along the line through the minima, with closed shells kept unpolarised. Lower electronic states were searched for at both minima's structures, and not at the other points. The points take a looser SCF tolerance than the default, which moved a test's energy by under 0.2 meV. Where the carrier leaves its orbital on the defect, the difference of the two curves is extended as a straight line. Levels have Kumagai and Oba's correction (Phys. Rev. B 89, 195205), and count from that method's own band edges. The ions beyond the cell are added, as a second vibration that a point charge displaces, to the relaxation energies, Huang–Rhys factors, light, barriers and cross-sections. Cross-sections follow Alkauskas, Yan and Van de Walle (Phys. Rev. B 90, 075202), on each method's anharmonic curves. All take HSE06's electron–phonon coupling with the bands within 26 meV of the edge, uncorrected for the cell's charge, and a point charge's Sommerfeld factor at HSE06's harmonic mean mass. That analysis is by our own code. There is no spin–orbit coupling, dispersion term, vibrational entropy or narrowing of the gap by vibrations.", "lab_check": {"result": "This kind missed most of the marks that were set before it was compared with measurements. Only its levels passed. The figures are HSE06's, mostly for Si, Ge and GaN, and no gate oxide or silicon nitride was checked.", "levels": "Passed in HSE06 and DD-r²SCAN, and missed in the other two. 55 of 57 were found, and missed by 0.13 eV on average (10% of the gap), and by up to 0.67. DD-r²SCAN's missed by 0.13, HISS's by 0.18 and r²SCAN's by 0.28. Differences within a host missed by 0.14 eV, which is 90% of their mean size, though those over 0.2 eV had the right sign in 93% of pairs. The only three in oxides (Ga₂O₃ and ZnO) were all about 0.4 eV too shallow (34 to 71% of their depth). HSE06's gaps of GaN and AlN are 8% too narrow, and the other hybrids' 5 to 16% too wide. Oxides' gaps may be further off.", "relaxation_energies": "Missed. 20 were too large by 0.17 eV on average (53% of the measured mean), as an offset and not a factor, and the other hybrids' were larger still. In GaN about 0.07 eV of that comes from how the measured ones are defined. Changes within a host were good to 28%, and those over 0.1 eV had the right sign in 96% of pairs. Ten phonon energies were 37% too low, largely as they leave out the ions beyond the cell.", "light": "Missed. All 16 energies were too low, by 0.45 eV on average (17%; DD-r²SCAN's missed by 12% and HISS's by 11%) and by up to 1.3 in ZnO, though changes over 0.2 eV within a host all had the right sign. Ten widths in GaN were within 11% on average, but their order was unreliable.", "cross_sections": "Missed badly. 30 of 44 got a value. The 16 that release under three times their relaxation energy were off by a median factor of 10, and by up to 10⁵. The other 14 were off by a median factor of about 6,000, and by up to 10¹⁰ or more, nearly all too low, as were all 7 at attractive centres.", "barriers": "Missed. The cross-sections' own had a value for only 11, which missed by 0.02 eV on average, or as much as their size. Of the 16 classical barriers on the curves, 8 were under 0.1 eV, and the rest were 0.12 to 2.3 eV. So a high barrier or a small cross-section here doesn't show that the real capture is slow."}, "known_error": "A random sample, of 69 levels of 25 defects, was repeated in HSE06 in a cell about twice as large, at one k-point. In gaps over 2 eV the levels moved by 0.3% of the gap on average, the relaxation energies by 1.5% of their mean and the barriers by 5% of theirs. In narrower gaps those were 1.3%, 7% and 27%, the last mostly in a few cases. Cross-sections typically moved under twofold, but at worst by over 10⁵ (in Ge). By the later, fuller set of those repeats, about one in nine distances between the minima, and one in seven Huang–Rhys factors, moved by 10% or more. Searching 26 crossings in all coordinates changed their barriers by about 20% of their mean, and lowered 5 by over 0.1 eV. In a small cell, VASP's HSE06 repeated 172 sums of the two relaxation energies to 0.3% of their mean in the wider gaps, and to 0.5% in the narrower. In one more it ended in another electronic state, and was 55% higher. A barrier that rests on an extended curve is rough. Searching 61 defects again, with three times the random moves, found a lower state at 7 of their 183 stable charges (4%).", "definitions": "Q is the mass-weighted distance along the straight line from the higher charge's minimum (x = 0) to the lower's (x = 1). A charge's relaxation energy is its energy at the other's structure above its own minimum. Its phonon energy is from the cell's curvature along Q about that minimum, and its Huang–Rhys factor counts the phonons in its relaxation. A barrier on the curves is the least classical energy at which the two states meet, with the carrier at its band's edge. Tunnelling or a crossing off the line can make a real activation energy far lower, and a repulsive centre's field adds to it. Marcus's is (released − λ)²/4λ, for the mean relaxation energy λ, where the two are within twofold. A capture is inverted if it releases more than the final charge's relaxation energy. Light's energies are vertical ones, between the level and that band's edge. They're given where they lie in the gap and both charges keep the carrier on the defect, and don't show that it glows. A width is at half height, for a Gaussian. It takes one vibration along the line for all those in the cell, and so is narrower than they would give wherever soft and stiff ones both take part. A cross-section is for direct capture by many phonons alone, into one final structure, and is the coefficient over √(3kT/m), with the density-of-states mass. It leaves out capture through excited or hydrogen-like states, other vibrations, Auger capture and light, so a real one can be far larger. The carrier is taken to be in its band, though many oxides trap holes by themselves. A host's atom between the sites, with an empty site beside it, has sometimes just swung aside by about 1 Å, with its bonds whole. A small v is a vacancy.", "notes_with_values_in_HSE06_unless_they_name_another_method": ["In this host HSE06 traps a hole with no defect, about 0.35 eV from its band's edge. So a defect binds one only by as much as its level is deeper than that."], "band_gap_eV": {"HSE06": 5.62, "DD-r²SCAN": 6.33, "HISS": 6.49, "r²SCAN": 4.47}, "level_above_valence_band_eV": {"HSE06": 5.2, "DD-r²SCAN": 5.49, "HISS": 5.75, "r²SCAN": 4.32}, "distance_between_the_minima_u½Å": {"HSE06": 1.61, "DD-r²SCAN": 1.64, "HISS": 1.66, "r²SCAN": 1.43}, "longest_move_of_an_atom_Å": {"HSE06": 0.17, "DD-r²SCAN": 0.17, "HISS": 0.17, "r²SCAN": 0.15}, "part_of_each_relaxation_energy_from_ions_beyond_the_cell_eV": 0.29, "states": [{"charge": -2, "net_spin_μB": 1, "structure_in_HSE06": "One Ga lies on a 7-fold site of Hf, with 6 O at 1.92 to 2.26 Å. One Ti lies on a 7-fold site of Hf, with 7 O at 1.98 to 2.57 Å. Those two atoms are 3.61 Å apart.", "relaxation_energy_eV": {"HSE06": 0.98, "DD-r²SCAN": 1.03, "HISS": 1.12, "r²SCAN": 0.77}, "phonon_energy_meV": {"HSE06": 49, "DD-r²SCAN": 50, "HISS": 53, "r²SCAN": 45}, "Huang_Rhys_factor": {"HSE06": 18.0, "DD-r²SCAN": 18.0, "HISS": 19.0, "r²SCAN": 14.0}}, {"charge": -3, "net_spin_μB": 2, "structure_in_HSE06": "One Ga lies on a 7-fold site of Hf, with 6 O at 1.90 to 2.24 Å. One Ti lies on a 7-fold site of Hf, with 7 O at 2.14 to 2.49 Å. Those two atoms are 3.69 Å apart.", "relaxation_is_a_rough_one_from_an_extended_curve_in": "r²SCAN", "relaxation_energy_eV": {"HSE06": 0.87, "DD-r²SCAN": 0.95, "HISS": 1.08, "r²SCAN": 0.63}, "phonon_energy_meV": {"HSE06": 44, "DD-r²SCAN": 46, "HISS": 48, "r²SCAN": 39}, "Huang_Rhys_factor": {"HSE06": 17.0, "DD-r²SCAN": 18.0, "HISS": 20.0, "r²SCAN": 12.0}}], "electron_capture": {"reaction": "Ga_Hf–Ti_Hf(-2) + e⁻ → Ga_Hf–Ti_Hf(-3)", "centre": "repulsive", "energy_released_eV": {"HSE06": 0.42, "DD-r²SCAN": 0.85, "HISS": 0.74, "r²SCAN": 0.14}, "barrier_on_the_curves_eV": {"HSE06": 0.07, "DD-r²SCAN": 0.0, "HISS": 0.03}, "Marcus's_barrier_eV": {"HSE06": 0.07, "DD-r²SCAN": 0.01, "HISS": 0.03, "r²SCAN": 0.11}, "absorbed_light_that_frees_the_carrier_eV": {"HSE06": 1.4, "DD-r²SCAN": 1.88, "HISS": 1.86, "r²SCAN": 0.91}, "direct_multiphonon_cross_section_at_300_K_cm²": {"HSE06": 6.3e-19, "DD-r²SCAN": 5.8e-18, "HISS": 2.3e-18, "r²SCAN": 1.3e-19}, "its_range_among_the_hybrids_in_decades": 1.0, "in_HSE06": {"coupling_eV_per_u½Å": 0.046, "coupling_taken_at": "Ga_Hf–Ti_Hf(-3)", "Sommerfeld_factor_at_300_K": 0.0004, "coefficient_at_300_K_cm³_per_s": 5.5e-12, "cross_section_cm²": {"150 K": 4.2e-20, "450 K": 2.5e-18}, "its_activation_energy_near_300_K_eV": 0.09}}, "hole_capture": {"reaction": "Ga_Hf–Ti_Hf(-3) + h⁺ → Ga_Hf–Ti_Hf(-2)", "centre": "attractive", "energy_released_eV": {"HSE06": 5.2, "DD-r²SCAN": 5.49, "HISS": 5.75, "r²SCAN": 4.32}, "barrier_rests_on_an_extended_curve_in": "r²SCAN", "barrier_on_the_curves_eV": {"HSE06": "over 2.5", "DD-r²SCAN": "over 2.5", "HISS": "over 2.5", "r²SCAN": "over 2.5"}, "Marcus's_barrier_eV": {"HSE06": "over 2.5", "DD-r²SCAN": "over 2.5", "HISS": "over 2.5", "r²SCAN": "over 2.5"}, "emitted_light_eV": {"HSE06": 4.22, "DD-r²SCAN": 4.45, "HISS": 4.63, "r²SCAN": 3.56}, "its_width_at_0_K_eV": {"HSE06": 0.56, "DD-r²SCAN": 0.57, "HISS": 0.59, "r²SCAN": 0.51}, "doubts_on_the_cross_section": "In HSE06 the capture releases over three times its relaxation energy, where one vibration gives far too little, and other routes usually take over. An attractive centre often captures much faster through its hydrogen-like states.", "direct_multiphonon_cross_section_at_300_K_cm²": {"HSE06": "under 1e-24", "DD-r²SCAN": "under 1e-24", "HISS": "under 1e-24", "r²SCAN": "under 1e-24"}, "in_HSE06": {"coupling_eV_per_u½Å": 0.0072, "coupling_taken_at": "Ga_Hf–Ti_Hf(-2)", "Sommerfeld_factor_at_300_K": 27.0}}, "agreement_between_methods": {"the_level_lies": {"in the gap's upper half": "HSE06, DD-r²SCAN, HISS and r²SCAN"}, "the_lower_barrier_on_the_curves_is": {"the electron's": "HSE06, DD-r²SCAN, HISS and r²SCAN"}, "the_electron's_capture_is": {"not inverted": "HSE06, DD-r²SCAN, HISS and r²SCAN"}, "the_hole's_capture_is": {"inverted": "HSE06, DD-r²SCAN, HISS and r²SCAN"}, "range_of_λ_among_the_hybrids_as_percent_of_its_mean": 17}, "atoms_in_HSE06": {"orbital_that_takes_the_carrier": "By Löwdin's projections at x = 0.5 and one k-point, which can make like atoms differ, it has 81% on Ti1 (mostly d), and 1% on the half of the atoms that is furthest from the defect.", "bonds_and_near_distances_that_change_most_Å_from_-2_to_-3": ["O3–Ti1 1.980 → 2.143", "O1–Ti1 2.149 → 2.277", "O8–Ti1 2.103 → 2.222", "Hf1–O8 2.263 → 2.150", "O5–Ti1 2.047 → 2.135", "O12–Ti1 2.570 → 2.488"], "columns": "atom | place at x = 0, in Å from the defect's middle | move to x = 1, in Å | moments at x = 0 and 1, in μB | Bader charges likewise", "nearest_atoms": ["Ga1 | 1.31 -1.24 0.00 | 0.01 -0.01 0.00 | 0.00 0.01 | 2.03 2.03", "Ti1 | -1.31 1.24 0.00 | -0.04 0.06 -0.03 | 0.88 1.58 | 2.10 1.67", "O1 | 0.31 0.14 -0.88 | 0.02 -0.07 -0.07 | 0.02 0.03 | -1.35 -1.36", "O2 | 1.76 -0.34 1.70 | 0.01 0.00 -0.01 | 0.00 0.00 | -1.36 -1.36", "O3 | -0.89 0.36 1.72 | 0.02 -0.01 0.11 | 0.00 0.02 | -1.34 -1.35", "O4 | -0.08 -2.32 1.02 | 0.00 -0.01 -0.01 | 0.00 0.00 | -1.36 -1.37", "O5 | -2.34 -0.32 -0.84 | -0.04 -0.06 -0.01 | 0.02 0.03 | -1.37 -1.37", "O6 | 2.95 -0.30 -0.84 | 0.03 -0.02 0.01 | 0.00 0.00 | -1.36 -1.36", "O7 | 2.16 -2.62 -1.31 | 0.01 -0.01 0.00 | 0.00 0.00 | -1.38 -1.38", "O8 | -0.40 2.60 -1.32 | 0.11 0.12 -0.04 | 0.01 0.03 | -1.39 -1.42", "O9 | -2.80 2.31 1.14 | -0.07 0.03 0.03 | 0.01 0.02 | -1.38 -1.38", "O10 | -0.14 2.70 1.20 | -0.01 0.06 0.03 | 0.01 0.03 | -1.37 -1.39", "O11 | 2.52 -2.72 1.20 | 0.00 0.00 -0.01 | 0.00 0.00 | -1.37 -1.37", "O12 | -3.09 2.42 -1.44 | 0.02 0.00 0.00 | 0.00 0.01 | -1.36 -1.37", "Hf1 | 1.19 3.67 -0.10 | 0.00 -0.01 -0.01 | 0.00 0.02 | 2.77 2.76"]}, "curves_in_HSE06": {"columns": "x | Q in u½Å | the cell's energy in eV above its own minimum, of Ga_Hf–Ti_Hf(-2) | of Ga_Hf–Ti_Hf(-3). Brackets mark a point that the curve leaves out, as one charge's electrons are changing their state there or before it, and a dash one that wasn't obtained.", "points": ["-1.72 | -2.78 | 2.600 | –", "-1.29 | -2.09 | 1.415 | –", "-0.87 | -1.40 | 0.615 | –", "-0.44 | -0.71 | 0.150 | (0.855)", "0.00 | 0.00 | 0.000 | 0.586", "0.25 | 0.40 | 0.046 | 0.338", "0.50 | 0.81 | 0.180 | 0.152", "0.75 | 1.21 | 0.397 | 0.038", "1.00 | 1.61 | 0.694 | 0.000", "1.48 | 2.39 | 1.465 | 0.141", "1.99 | 3.21 | 2.565 | 0.599", "2.51 | 4.05 | 3.981 | 1.398", "3.06 | 4.95 | 5.776 | 2.597"]}, "host_crystal": {"primitive_cell_Å": ["0.0000 5.0511 0.0000", "-0.0077 0.0000 5.0781", "5.2654 0.0000 -0.0080"], "supercell_matrix": [[-2, 1, -1], [1, -2, -1], [-1, -2, 1]], "nearest_image_Å": 12.5, "means_over_directions_in_r²SCAN": {"optical_permittivity": 4.88, "static_permittivity": 23.6, "mean_longitudinal_optical_phonon_meV": 83}, "masses_of_one_band_and_valley_in_HSE06": {"electron": {"density_of_states": 1.8, "harmonic_mean": 1.8}, "hole": {"density_of_states": 2.5, "harmonic_mean": 1.7}}}, "notes_on_the_results": {"notes_with_values_in_HSE06_unless_they_name_another_method": ["In the search for starts this pair at -2 and -3 lay above its separated parts at every Fermi level, so there it isn't bound, and would last only while they can't move."]}, "run_times": ["HSE06 relaxation and search for lower electronic states in our DFT code, 3 runs (144 atoms): 38 to 69 s each on one H100.", "HSE06 in our DFT code: both charges' relaxations, the points of both curves, and the searches for lower electronic states (144 atoms): 355 s on one H100.", "HSE06 relaxation of the perfect supercell, and band edges in the primitive cell, in our DFT code (144 atoms): 24 s on one H200.", "HSE06 electron–phonon couplings with the band edges in our DFT code (144 atoms): 211 s on one H100.", "DD-r²SCAN in our DFT code: both charges' relaxations, the points of both curves, and the searches for lower electronic states (144 atoms): 399 s on one H100.", "DD-r²SCAN relaxation of the perfect supercell, and band edges in the primitive cell, in our DFT code (144 atoms): 24 s on one H200.", "HISS in our DFT code: both charges' relaxations, the points of both curves, and the searches for lower electronic states (144 atoms): 436 s on one H100.", "HISS relaxation of the perfect supercell, and band edges in the primitive cell, in our DFT code (144 atoms): 34 s on one H200.", "r²SCAN in our DFT code: both charges' relaxations, the points of both curves, and the searches for lower electronic states (144 atoms): 1,344 s on 32 vCPUs (Intel Xeon 6975P-C).", "r²SCAN relaxation of the perfect supercell, and band edges in the primitive cell, in our DFT code (144 atoms): 17 s on 32 vCPUs (AMD EPYC)."]}